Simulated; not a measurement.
{"material": "amorphous SiO₂/largely crystalline HfO₂ with an oxide layer of 50% B and 50% Ca, at 10.9×10¹⁴ cations/cm²", "family": "thinner and thicker dipole layers between amorphous silica and largely crystalline hafnia", "design": {"dopant": "B", "codopant": "Ca", "share": 50, "cations": 12}, "added_cations_1e14_per_cm2": {"B": 5.44, "Ca": 5.44}, "method": "Learned potentials made this structure. NEP89 quenched the two films, and PET-MAD relaxed them, and then, with every mass set to 25 u, melted the middle of the stack at 5000 K, held it at 3200 K for 4.5 ps, cooled it to 1400 K in 9 ps and then to 100 K, and relaxed it. r²SCAN at 500 eV (PAW, Γ point, dipole correction) then relaxed it for up to 12 steps, towards 0.12 eV/Å. Atoms tagged 0 stayed where the potentials put them, and those tagged 2 moved as one body. The undoped stacks' and crystalline oxides' values were calculated beforehand in the DFT code, with the same PAW files. A threshold shift is the vacuum step of a blank, which is the same stack with a layer of HfO₂, less this stack's. The blank's layer has as many cations as this one. What HSE06 adds to the blank is taken from a blank with eight. No cell was tested for whether bonds still join the silica to the hafnia.", "check_against_measurements": "At this dose the method failed its check. With La, Al and Y, mean shifts from the blank were 0.37 V off, where predicting no shift gives 0.29, though the three came out in the measured order. From the stack with no layer, which wasn't the check's zero, they were 0.20 V off. The measured values were interpolated or scaled from other doses, and the other elements and quantities are unchecked at this one. No measured shift was compared for B. No measured shift was compared for Ca.", "limits": "There is no silicon channel, gate metal or fixed charge, and the layer was put at the interface by hand. The potentials have no explicit long-range electrostatics. PET-MAD's energies favour large dipoles more than r²SCAN's do, so it probably exaggerates differences between layers. The slab's free faces can set its gap. The melt's height is fixed by an assumed volume for each oxide, which the added thickness mostly repeats.", "note": "This is one small glass. Its step scatters from glass to glass by 0.6 to 1.2 V, depending on the layer, so only the mean of many is a prediction. A state's shares are as the DFT code divides it among the atoms, and another division would give other shares.", "zero_of_the_shifts": "The blank only adds HfO₂ to HfO₂, which should shift nothing, yet its vacuum step lies 0.41 ± 0.05 V from that of the stack with no layer, for an unknown cause. So the zero of these shifts is unsure by about that much, and those from the blank were mostly more negative than the measured ones.", "threshold_shift_of_all_cells_V": {"mean": -0.853, "standard_error": 0.074, "cells": 128, "mean_from_the_stack_with_no_layer": -0.443}, "r2SCAN": {"vacuum_step_hafnia_less_silica_eV": -0.859, "slab_gap_eV": 4.507, "highest_filled_state_shares": {"O": 0.95, "Si": 0.0, "Hf": 0.05, "B": 0.0, "Ca": 0.0}, "lowest_empty_state_shares": {"O": 0.42, "Si": 0.01, "Hf": 0.51, "B": 0.03, "Ca": 0.03}, "threshold_shift_V": -0.692, "largest_force_left_eV_per_angstrom": 0.058, "dopants": {"B": {"effective_coordination_number": 2.91, "oxygen_bond_angstrom": 1.369, "share_of_its_oxygens_on_Si": 0.12, "share_of_its_oxygens_on_Hf": 0.44}, "Ca": {"effective_coordination_number": 4.68, "oxygen_bond_angstrom": 2.318, "share_of_its_oxygens_on_Si": 0.28, "share_of_its_oxygens_on_Hf": 0.44}}, "Si_O_Si_bridges": 45, "oxygens_on_one_Si": 6, "O_O_bonds": 0}, "structure_from_the_learned_potentials": {"cell_angstrom": [10.5, 10.5, 30.0], "elements": "O Si Si O O O Si O O O O Si O Si Si O Si Si O O O Si Si O O O O O O O O O Si O O O Si Si O O O Si O O O O Si O Si O Si O O O O Si O O Si Si O O Si Si O O Si O Si O O O Hf O O Hf O O Hf O O O Hf Hf Hf O O Hf O O Hf O O Hf O O O Hf O O O O O O Hf Hf O O O O O O O O O O O Hf Hf O O O O O O Hf Hf O O Hf O O Hf Hf Hf O O O O Hf O Hf Hf Hf O B B O Ca O Ca O Ca O O O Ca O O B O O Ca B B O Ca O B O O", "tags": "110111100111101011111011101101111001010000000011000001100111110010010000122122112221122122111222111111122111211212221221112122122211222221111221111111111111111111111111111", "positions_angstrom": [[1.674, 2.709, 9.819], [1.923, 8.137, 9.579], [0.545, 3.571, 9.011], [0.749, 2.404, 12.23], [10.178, 4.378, 10.152], [8.51, 3.189, 12.168], [4.993, 2.532, 11.931], [4.433, 6.752, 5.425], [5.133, 9.379, 5.92], [9.088, 9.64, 10.887], [4.876, 5.504, 9.684], [9.551, 5.691, 10.901], [10.254, 9.38, 13.353], [8.955, 9.348, 7.061], [9.019, 9.888, 12.484], [5.259, 4.156, 5.48], [1.416, 6.953, 12.249], [10.312, 8.133, 14.388], [2.812, 6.265, 12.171], [5.278, 2.092, 10.354], [8.107, 5.603, 11.74], [8.358, 6.497, 8.315], [3.66, 9.857, 11.249], [5.914, 3.959, 12.182], [5.778, 8.81, 18.544], [4.256, 7.725, 7.862], [9.123, 6.712, 9.724], [0.087, 6.027, 12.04], [6.817, 6.023, 8.238], [5.507, 1.574, 13.122], [1.116, 7.364, 13.854], [8.825, 7.387, 14.132], [5.78, 0.68, 9.635], [9.848, 2.943, 8.037], [9.446, 10.3, 8.275], [3.798, 9.124, 12.643], [4.066, 5.213, 5.858], [2.13, 2.21, 11.316], [5.896, 3.523, 7.891], [5.955, 1.586, 5.965], [10.474, 4.151, 5.748], [6.244, 3.152, 6.345], [1.408, 8.662, 8.098], [2.59, 8.597, 5.857], [10.284, 9.016, 6.136], [8.441, 7.936, 7.635], [7.395, 4.179, 11.532], [9.72, 1.555, 10.336], [6.064, 0.06, 6.579], [7.864, 3.404, 6.158], [1.165, 8.214, 6.565], [2.559, 4.74, 5.411], [1.379, 4.453, 7.914], [7.386, 0.72, 9.653], [3.417, 3.024, 11.953], [1.242, 4.994, 6.362], [0.971, 6.608, 6.394], [2.461, 6.608, 9.349], [9.694, 2.101, 11.866], [8.919, 0.276, 9.72], [5.205, 10.145, 10.726], [7.208, 4.045, 9.943], [9.262, 3.897, 6.823], [3.867, 6.323, 8.651], [3.13, 9.117, 9.919], [5.434, 0.229, 8.079], [4.122, 8.143, 6.264], [1.103, 8.042, 10.993], [6.134, 4.733, 8.952], [9.126, 5.378, 7.464], [7.634, 10.082, 6.422], [3.843, 5.244, 7.458], [3.817, 2.165, 19.459], [5.571, 7.614, 22.772], [5.57, 10.338, 22.579], [0.566, 2.374, 18.801], [9.07, 7.614, 22.771], [7.322, 5.128, 24.534], [0.394, 7.422, 19.396], [7.301, 6.214, 20.942], [9.073, 10.337, 22.579], [0.32, 2.687, 24.584], [9.07, 3.835, 24.161], [9.113, 4.646, 20.421], [7.29, 2.122, 19.168], [3.819, 5.129, 24.534], [9.068, 2.364, 22.771], [5.559, 10.034, 20.456], [3.82, 7.937, 24.586], [7.32, 2.686, 24.589], [9.067, 10.086, 20.478], [2.184, 1.004, 18.949], [9.08, 6.108, 19.013], [9.072, 9.084, 24.162], [0.321, 7.936, 24.585], [0.321, 10.379, 24.536], [1.818, 8.722, 18.85], [2.182, 4.873, 20.432], [5.84, 6.165, 18.813], [8.461, 0.548, 15.697], [9.296, 8.621, 18.856], [7.454, 8.279, 17.028], [0.289, 8.883, 20.862], [0.319, 5.129, 24.534], [2.071, 3.834, 24.16], [7.4, 7.393, 19.247], [7.301, 8.88, 20.624], [9.375, 2.691, 15.569], [7.32, 10.377, 24.536], [5.459, 0.979, 19.054], [7.259, 3.7, 20.546], [9.072, 5.088, 22.576], [9.089, 3.051, 18.966], [2.071, 10.337, 22.579], [5.571, 5.088, 22.578], [5.571, 2.363, 22.773], [7.372, 0.977, 20.941], [5.571, 3.835, 24.161], [7.32, 6.499, 23.06], [3.847, 6.192, 20.855], [5.429, 3.464, 18.763], [0.398, 6.157, 20.958], [2.071, 2.363, 22.771], [0.159, 0.947, 20.562], [3.82, 2.687, 24.587], [3.82, 1.248, 23.062], [5.576, 4.954, 20.449], [7.321, 7.936, 24.588], [2.07, 5.088, 22.577], [2.071, 9.084, 24.161], [0.466, 3.691, 20.437], [3.779, 0.962, 21.016], [0.32, 6.498, 23.06], [5.571, 9.085, 24.162], [0.319, 1.248, 23.061], [2.07, 7.615, 22.769], [3.82, 10.378, 24.537], [2.38, 3.495, 18.772], [3.903, 3.678, 20.788], [2.021, 10.027, 20.393], [3.852, 9.041, 20.528], [7.32, 1.249, 23.062], [3.82, 6.499, 23.06], [9.081, 9.687, 17.107], [3.894, 5.392, 15.216], [9.958, 3.848, 16.198], [7.623, 7.943, 13.68], [1.915, 6.087, 18.771], [7.634, 6.148, 15.731], [5.499, 9.464, 16.186], [3.809, 7.539, 18.921], [2.678, 0.692, 11.326], [2.343, 4.806, 16.869], [8.998, 0.967, 12.808], [9.485, 5.032, 15.897], [6.156, 4.551, 15.005], [7.172, 2.448, 14.66], [7.643, 9.197, 13.053], [0.511, 3.574, 17.046], [6.149, 8.936, 17.186], [8.323, 0.39, 18.675], [4.599, 3.641, 16.586], [5.408, 9.777, 13.936], [9.444, 1.436, 16.112], [4.906, 4.57, 15.529], [10.302, 0.988, 17.092], [4.659, 6.079, 13.164], [10.276, 8.545, 15.945], [5.646, 3.256, 17.401], [6.454, 7.39, 13.97], [6.776, 2.628, 17.066]]}, "structure_after_r2SCAN": {"cell_angstrom": [10.5, 10.5, 30.0], "elements": "O Si Si O O O Si O O O O Si O Si Si O Si Si O O O Si Si O O O O O O O O O Si O O O Si Si O O O Si O O O O Si O Si O Si O O O O Si O O Si Si O O Si Si O O Si O Si O O O Hf O O Hf O O Hf O O O Hf Hf Hf O O Hf O O Hf O O Hf O O O Hf O O O O O O Hf Hf O O O O O O O O O O O Hf Hf O O O O O O Hf Hf O O Hf O O Hf Hf Hf O O O O Hf O Hf Hf Hf O B B O Ca O Ca O Ca O O O Ca O O B O O Ca B B O Ca O B O O", "tags": "110111100111101011111011101101111001010000000011000001100111110010010000122122112221122122111222111111122111211212221221112122122211222221111221111111111111111111111111111", "positions_angstrom": [[1.666, 2.687, 9.799], [1.924, 8.125, 9.56], [0.545, 3.571, 9.011], [0.743, 2.395, 12.212], [10.176, 4.367, 10.152], [8.482, 3.149, 12.148], [4.964, 2.518, 11.867], [4.433, 6.752, 5.425], [5.133, 9.379, 5.92], [9.158, 9.623, 10.841], [4.881, 5.51, 9.686], [9.536, 5.674, 10.891], [10.283, 9.342, 13.316], [8.955, 9.348, 7.061], [9.061, 9.858, 12.436], [5.259, 4.156, 5.48], [1.433, 6.901, 12.187], [10.334, 8.044, 14.29], [2.791, 6.158, 12.047], [5.248, 2.079, 10.296], [8.098, 5.566, 11.732], [8.358, 6.497, 8.315], [3.635, 9.831, 11.223], [5.895, 3.924, 12.114], [5.694, 8.571, 18.284], [4.256, 7.725, 7.862], [9.105, 6.705, 9.729], [0.069, 6.019, 12.022], [6.817, 6.023, 8.238], [5.466, 1.535, 13.03], [1.171, 7.321, 13.781], [8.84, 7.336, 13.981], [5.772, 0.659, 9.632], [9.848, 2.943, 8.037], [9.446, 10.3, 8.275], [3.758, 9.035, 12.581], [4.066, 5.213, 5.858], [2.116, 2.19, 11.294], [5.896, 3.523, 7.891], [5.955, 1.586, 5.965], [10.474, 4.151, 5.748], [6.244, 3.152, 6.345], [1.408, 8.662, 8.098], [2.59, 8.597, 5.857], [10.284, 9.016, 6.136], [8.441, 7.936, 7.635], [7.386, 4.15, 11.503], [9.708, 1.574, 10.304], [6.064, 0.06, 6.579], [7.864, 3.404, 6.158], [1.165, 8.214, 6.565], [2.559, 4.74, 5.411], [1.379, 4.453, 7.914], [7.377, 0.679, 9.684], [3.397, 3.011, 11.914], [1.242, 4.994, 6.362], [0.971, 6.608, 6.394], [2.449, 6.598, 9.316], [9.692, 2.091, 11.841], [8.924, 0.276, 9.712], [5.189, 10.133, 10.729], [7.223, 4.032, 9.915], [9.262, 3.897, 6.823], [3.867, 6.323, 8.651], [3.127, 9.114, 9.879], [5.434, 0.229, 8.079], [4.122, 8.143, 6.264], [1.111, 8.023, 10.97], [6.134, 4.733, 8.952], [9.126, 5.378, 7.464], [7.634, 10.082, 6.422], [3.843, 5.244, 7.458], [3.727, 1.909, 19.154], [5.49, 7.323, 22.463], [5.488, 10.046, 22.27], [0.489, 2.136, 18.49], [8.989, 7.322, 22.462], [7.241, 4.836, 24.224], [0.303, 7.182, 19.09], [7.222, 5.95, 20.633], [8.992, 10.046, 22.27], [0.238, 2.396, 24.274], [8.989, 3.544, 23.851], [9.033, 4.398, 20.106], [7.202, 1.898, 18.899], [3.738, 4.837, 24.224], [8.987, 2.072, 22.462], [5.465, 9.784, 20.15], [3.738, 7.645, 24.276], [7.239, 2.395, 24.28], [8.986, 9.826, 20.198], [2.089, 0.762, 18.658], [8.986, 5.864, 18.69], [8.99, 8.793, 23.853], [0.24, 7.645, 24.276], [0.24, 10.087, 24.227], [1.725, 8.484, 18.544], [2.098, 4.612, 20.12], [5.77, 5.919, 18.502], [8.35, 0.361, 15.438], [9.188, 8.384, 18.586], [7.355, 8.12, 16.734], [0.211, 8.608, 20.57], [0.238, 4.837, 24.224], [1.99, 3.543, 23.851], [7.314, 7.148, 18.978], [7.213, 8.626, 20.351], [9.306, 2.492, 15.286], [7.239, 10.086, 24.227], [5.386, 0.748, 18.75], [7.172, 3.451, 20.257], [8.991, 4.796, 22.267], [9.0, 2.819, 18.668], [1.99, 10.045, 22.27], [5.49, 4.797, 22.268], [5.49, 2.072, 22.464], [7.285, 0.722, 20.639], [5.49, 3.543, 23.851], [7.239, 6.208, 22.751], [3.766, 5.925, 20.53], [5.325, 3.242, 18.482], [0.306, 5.886, 20.638], [1.99, 2.071, 22.462], [0.071, 0.68, 20.266], [3.739, 2.396, 24.277], [3.739, 0.956, 22.752], [5.477, 4.701, 20.142], [7.24, 7.644, 24.278], [1.988, 4.796, 22.268], [1.99, 8.792, 23.852], [0.386, 3.431, 20.123], [3.701, 0.686, 20.699], [0.238, 6.207, 22.75], [5.49, 8.793, 23.853], [0.238, 0.957, 22.751], [1.989, 7.323, 22.46], [3.739, 10.087, 24.228], [2.307, 3.256, 18.451], [3.807, 3.402, 20.496], [1.935, 9.768, 20.085], [3.765, 8.776, 20.211], [7.238, 0.957, 22.753], [3.739, 6.208, 22.75], [8.964, 9.508, 16.874], [3.859, 5.376, 15.069], [9.882, 3.649, 15.909], [7.64, 7.901, 13.537], [1.829, 5.845, 18.47], [7.634, 6.035, 15.515], [5.404, 9.367, 15.99], [3.712, 7.296, 18.593], [2.656, 0.668, 11.309], [2.25, 4.6, 16.582], [9.021, 0.932, 12.754], [9.421, 4.832, 15.573], [6.107, 4.521, 14.82], [7.119, 2.406, 14.486], [7.668, 9.166, 12.942], [0.412, 3.379, 16.775], [6.059, 8.766, 16.94], [8.25, 0.175, 18.403], [4.53, 3.509, 16.302], [5.421, 9.733, 13.802], [9.353, 1.234, 15.832], [4.855, 4.518, 15.337], [10.218, 0.79, 16.804], [4.641, 6.119, 13.054], [10.284, 8.365, 15.859], [5.561, 3.087, 17.123], [6.466, 7.348, 13.802], [6.691, 2.461, 16.786]]}, "run_times": ["melt and quench of 2 cells with the learned potential PET-MAD, 64 runs (171 atoms): 2,069 to 6,524 s each on 4 vCPUs (AMD EPYC, Intel Xeon).", "r²SCAN relaxation, 128 runs (171 atoms): 123 to 849 s each on 16 vCPUs (AMD EPYC, Intel Xeon).", "HSE06 single point, 4 runs (171 atoms): 473 to 707 s each on 16 vCPUs (AMD EPYC)."]}